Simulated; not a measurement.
{"formula": "Y2Si2O7", "space_group": "P2_1/c", "property": "point defect", "of": {"defect": "interstitial O"}, "method": {"name": "DD-RSH-CAM supercell at one k-point, with the atoms held where r²SCAN left them after a search in PBEsol, and corrected for its size", "program": "VASP 6.6.1, with our DFT code for the band gap and the permittivities, and pydefect 0.10.1 for the correction", "known_error": "This sort of defect wasn't checked systematically, but donors' levels deeper than 0.1 eV were 0.4 eV from measured ones on average, and anion vacancies' 0.2 eV."}, "notes": ["Charges from +2 to −2 were calculated, in a supercell of 88 atoms whose images lie 10.4 Å apart. There, at one mean-value k-point, away from Γ, VASP relaxed 17 defect structures with PBEsol, and then, with r²SCAN, the best at each charge that the defect held. A relaxation stops, often at its first step in the second functional, once it is predicted to gain under 4 meV more in the first or 8 meV in the second, and that gain is counted. One that runs out of steps may have up to 50 meV left. The size correction (after Kumagai and Oba) uses a static permittivity of 8.5 to 10.3 by axis.", "Each charge's spin was chosen in PBEsol, at a k-point that splits degenerate levels, so a higher one may be the true one. Only its likeliest places were calculated, so a lower one may have been missed. Only the nearest neighbours are listed, so longer bonds may be left out.", "The remaining notes are on the crystal's structure and ground state.", "The gap in r²SCAN is typically 20 to 30% too narrow, by our tests."], "caution": "Some of these results are doubtful; see the notes after them.", "values": {"host_band_gap_eV": 8.74, "stable_charges": [2, 1, 0, -2], "further_charges_may_be_stable": true, "transition_levels": [{"charges": "+2/+1", "above_valence_band_eV": 2.04, "below_conduction_band_eV": 6.69}, {"charges": "+1/0", "above_valence_band_eV": 2.4, "below_conduction_band_eV": 6.34}, {"charges": "0/-2", "above_valence_band_eV": 4.45, "below_conduction_band_eV": 4.29}]}, "structure": {"cell": {"a": 4.701, "b": 10.852, "c": 5.595, "beta": 96.09}, "sites": [["Y", "4e", 0.388, 0.1507, 0.5927], ["Si", "4e", 0.1405, 0.6118, 0.3566], ["O", "2a", 0, 0, 0], ["O", "4e", 0.1178, 0.2019, 0.2512], ["O", "4e", 0.2946, 0.5513, 0.135], ["O", "4e", 0.3771, 0.6823, 0.5399]], "relaxed_in": "r²SCAN", "starting_structure": "a calculated one from the Materials Project"}, "ground_state": {"method": "r²SCAN", "program": "our DFT code", "energy_above_hull_meV_per_atom": 0, "magnetic_order": "none"}, "notes_on_the_results": {"notes": ["VASP then ran DD-RSH-CAM on five of the defect's structures and on the perfect cell, with the atoms held. Those are the states that were stable in r²SCAN or might become so, and the hybrid hasn't tested any other charge. The valence-band top is the perfect cell's highest level, moved by r²SCAN's step from its k-point to the true top, and the gap of 8.7 eV is DD-RSH-CAM's by our DFT code. DD-RSH-CAM's share of exact exchange falls from 100% at short range to 32% at long range, which is the inverse of the crystal's electronic permittivity, and is half way between at 0.3 Å.", "As the Fermi level rises through the gap, the defect's charge goes from +2 to +1, then 0, then −2. (+2/+1) lies 2.04 eV above the valence-band top and 6.69 eV below the conduction-band bottom. (+1/0) lies 2.40 eV above the valence-band top and 6.34 eV below the conduction-band bottom. (0/−2) lies 4.45 eV above the valence-band top and 4.29 eV below the conduction-band bottom. It takes more than one electron at once, but there the charge −1 lies 0.05 eV higher, so near that a negative U isn't shown.", "Counting from the valence-band top, the study from r²SCAN's energies, in HSE06's gap of 6.7 eV, has (+2/+1) at 0.80 eV; (+1/0) at 0.93 eV; (0/−2) at 2.85 eV. That puts (+2/+1) 5.92 eV, (+1/0) 5.80 eV and (0/−2) 3.88 eV below HSE06's conduction-band bottom.", "At a charge of −2, it has 2 Si at 1.74 to 1.81 Å and 1 Y at 2.29 Å, and one O atom has moved 1.1 Å away from it. At a charge of 0, it has 1 O at 1.51 Å. At a charge of +1, with one unpaired electron and 94% of the atoms' spin on two O, it has 1 O at 1.34 Å, and one Si atom has moved 1.1 Å away from it. At a charge of +2, with two unpaired electrons and 93% of the atoms' spin on two O, it has 1 O at 1.26 Å, and one Si atom has moved 1.3 Å away from it.", "At a charge of +2, DD-RSH-CAM leaves a force of 4.6 eV/Å, net of any in the perfect cell, on an atom, so that state might gain up to some tenths of an eV by relaxing.", "In the study in r²SCAN, the last hole at a charge of +2 and +1 is bound hardly more deeply, if at all, than one that traps itself in the perfect crystal, which gains 0.80 eV with its self-interaction avoided. So it may belong or pass to the host, and those charges may not be stable. In our tests on nine oxides of Zn, Cd or main-group metals, DD-RSH-CAM's gap was always wider than the measured one, by 0.7 eV on average. So this gap may be too wide, and levels may lie nearer one edge or both than is given.", "Another form of this crystal is 1 meV per atom lower, so this one may be unstable to a distortion that this supercell can't hold."]}, "run_times": {"this_property": ["Our DFT code, r²SCAN DFPT permittivity and Born charges with their ground state (22 atoms, 40 k-points, further k-points of its own for the field's response): 23 s on 4 vCPUs (AMD EPYC 9R45).", "Our DFT code, RPA@r²SCAN dielectric matrix at one q-point with its ground state (22 atoms, 3 k-points, 1,184 empty bands, 150 eV screening cutoff): 22 s on 16 vCPUs (AMD EPYC).", "Our DFT code, DD-RSH-CAM single point (22 atoms, 20 k-points): 45 s on 16 vCPUs (AMD EPYC).", "Our DFT code, DD-RSH-CAM's screened stand-in single point with band energies (22 atoms, 20 k-points, bands at 3 k-points): 97 s on 16 vCPUs (AMD EPYC).", "Our DFT code, r²SCAN single point (22 atoms, 40 k-points): 12 s on 4 vCPUs (Intel Xeon 6975P-C).", "Our DFT code, HSE06 single point with band energies (22 atoms, 20 k-points, bands at 3 k-points): 71 s on 16 vCPUs (AMD EPYC).", "Our DFT code, r²SCAN single point with band energies (22 atoms, 72 k-points, bands at 4 k-points): 15 s on 4 vCPUs (AMD EPYC).", "Our DFT code, r²SCAN DFPT Γ-point phonons, permittivity and Born charges with their ground state (22 atoms, 40 k-points, further k-points of its own for the field's response): 2.4 min on 4 vCPUs (Intel Xeon 6975P-C).", "pydefect, finite-size charge corrections, 20 runs: 2 to 4 s each on 4 vCPUs, summing to 63 s.", "Its runs, timed or not, include those on the perfect crystal, and the semilocal search for the defect's structures."]}}